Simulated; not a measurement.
{"formula": "Y2PdPt2", "space_group": "P4/mbm", "property": "orbital make-up of the electronic states", "method": {"name": "r²SCAN, with Löwdin's projections of the states", "program": "our DFT code", "known_error": "In our tests on 61 crystals, our DFT code and VASP agreed within 0.05 eV on a centre and 1 point on a share nine times in ten, but another choice of orbitals often changes a share by 10 to 60% of itself, and typically moves a centre by 0.1 eV, or by 0.3 for an early metal's d and 0.7 for a metal's p."}, "notes": ["Our DFT code projects the states on free atoms' orbitals, made orthogonal by Löwdin's method, and our own script averages over energy, so counts and shares are approximate.", "A shell's centre is the mean energy of the middle 80% of its filled states, over all its element's atoms, and its marks are the means around their 10% and 90% points. Its count includes its share of the bonds, so a formally empty shell has one too.", "Energies are from the Fermi level, and states are counted down to −12 eV, or −17 for Y 4d. A shell may have gaps between its marks, so its centre is a mean and needn't be a level. Weight in a distant band can pull a mark far out, and the centre too.", "Densities of states are of both spins, and are converged to about 5%, except beside narrow peaks and in dips. Those at the Fermi level are averaged over about 0.1 eV, so beside a steep edge they take in its tail.", "The rest of the states lies in shells that aren't named, such as most elements' outer s, or in no orbital, as between the atoms. Most metals' empty p shells aren't projected on, so their neighbours' counts and shares take in part of that weight.", "The d shell of Y is wide enough to take in part of the neighbours' states, so its weight in the filled states and at the Fermi level can be too high.", "These states are calculated without spin–orbit coupling, which would split Pt 5d."], "structure": {"cell": {"a": 7.498, "c": 3.697}, "sites": [["Y", "4g", 0.1736, 0.6736, 0], ["Pd", "2b", 0, 0, 0.5], ["Pt", "4h", 0.3697, 0.8697, 0.5]], "relaxed_in": "r²SCAN", "starting_structure": "a calculated one from the Alexandria database"}, "values": {"filled_shells": {"Y 4d": {"electrons_per_atom": 1.9, "centre_eV": -3.01, "lower_mark_eV": -4.9, "upper_mark_eV": -0.5}, "Pd 4d": {"electrons_per_atom": 9.4, "centre_eV": -2.28, "lower_mark_eV": -3.8, "upper_mark_eV": -1.3}, "Pt 5d": {"electrons_per_atom": 9.0, "centre_eV": -3.44, "lower_mark_eV": -4.6, "upper_mark_eV": -1.8}}, "states_at_the_fermi_level_per_eV_per_atom": 0.42, "mean_states_per_eV_per_atom_in_ranges_from_the_fermi_level": {"−1.5 to 0 eV": 0.54, "−0.3 to 0 eV": 0.48, "0 to 0.3 eV": 0.42, "0 to 1.5 eV": 0.61}, "shares_at_the_fermi_level_percent": {"Y 4d": 45, "Pt 5d": 13, "Pd 4d": 11, "the rest": 31}, "states_at_the_fermi_level_per_eV_per_atom_of_its_element": {"Y 4d": 0.47, "Pd 4d": 0.23, "Pt 5d": 0.14}}, "ground_state": {"method": "r²SCAN", "program": "our DFT code", "energy_above_hull_meV_per_atom": 76, "magnetic_order": "none"}, "notes_on_the_results": {"notes": ["Within 1.5 eV of the Fermi level the density of states, per eV and atom and averaged over about 0.1 eV, is highest (1.04) at the lower end of that range. Within 1.5 eV of the Fermi level it is lowest (0.34) at −0.85 eV."]}, "run_times": {"this_property": ["Our DFT code, r²SCAN single point with density of states (10 atoms, 250 k-points, 1,458-point k-mesh for the density of states): 38 s on 16 vCPUs (Intel Xeon)."]}}